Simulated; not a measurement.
{"formula": "SrFeSn(PO4)3", "space_group": "R-3", "property": "altermagnetism and spin splitting", "method": {"name": "r²SCAN+U (U = 2.5 eV on Fe)", "program": "dft", "known_error": "Its classing of a given order agreed with a second analysis for all 137 antiferromagnets in our tests, so it is as sure as the calculated order and structure."}, "notes": ["The values leave out spin–orbit coupling.", "The remaining notes are on the crystal's structure and ground state.", "In our tests on oxides, the gap in r²SCAN with a U missed measured ones by 0.5 eV on average, and was about as often too wide as too narrow.", "r²SCAN+U can choose the wrong magnetic order, or give one to a crystal that really has none."], "caution": "The crystal's structure or ground state is in some doubt; see the notes after the results.", "structure": {"cell": {"a": 8.45, "c": 22.947}, "sites": [["Sr", "3a", 0, 0, 0], ["Sr", "3b", 0, 0, 0.5], ["Fe", "6c", 0, 0, 0.1513], ["Sn", "6c", 0, 0, 0.3516], ["P", "18f", 0.0024, 0.292, 0.7513], ["O", "18f", 0.0134, 0.2108, 0.6924], ["O", "18f", 0.0203, 0.829, 0.5885], ["O", "18f", 0.062, 0.8417, 0.1981], ["O", "18f", 0.0618, 0.8566, 0.9071]], "relaxed_in": "r²SCAN+U (U = 2.5 eV on Fe)", "starting_structure": "a calculated one from the Open Quantum Materials Database"}, "values": {"is_altermagnet": false, "largest_spin_moment_within_a_sphere_μB": 4.08}, "ground_state": {"method": "r²SCAN+U", "program": "dft", "energy_above_hull_meV_per_atom": 6, "magnetic_order": "antiferromagnetic"}, "notes_on_the_results": {"notes": ["In the calculated order, spins are opposed in all of the Fe–Fe pairs at 4.93 Å and in all at 6.94 Å. The real crystal's pattern can be another.", "It isn't an altermagnet, since an inversion takes one spin's atoms to the other's, which makes the two spins' bands the same at every k-point. None of the orders that were searched is one.", "The remaining notes are on the crystal's structure and ground state.", "Started from a learned potential's guess instead, DFT relaxes the crystal into another form, with space group R-3 and 13.02 Å³ per atom, which is 3 meV per atom lower."]}}